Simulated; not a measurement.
{"fragment": "OOH", "formula": "HO2", "covered_by": "(MeCp)*, 3 in the cell, or 1.9 a nm²", "abbreviations": {"MeCp": "methylcyclopentadienyl, C6H7"}, "face": "Rh(111)", "about": "Part of a network of reactions for the thermal atomic layer deposition of Rh on itself. The slab was cut from the crystal at rev-vdW-DF2's lattice (a = 3.811 Å), and is 6.6 Å thick, with its lowest 50% of atoms held. In rev-vdW-DF2's tests of this slab with Cl, CO and an adatom, a finer k-mesh than the energies' moved an energy of adsorption by up to 0.01 eV (0.6%), a wider cell (where the site was the same) by 0.04 eV (2.1%), and more held layers by 0.06 eV (3.0%), where the percentages are of those energies' mean size. The clean slab has no moment in rev-vdW-DF2, but r²SCAN+rVV10 has a magnetic state that is 3 meV an atom lower, which isn't used.", "method": "Plane-wave PAW DFT in our DFT code. rev-vdW-DF2 made the structures and vibrations, from starts that learned potentials proposed, and r²SCAN+rVV10, optB88-vdW and RPBE are single points on those structures. optB88-vdW is close kin to rev-vdW-DF2, so their agreement shows little. RPBE has no dispersion, so it binds large fragments too weakly, to the slab and to each other. A star marks what is adsorbed. Energies are electronic, with no zero-point energy unless they say so. PET-MAD ran with D3 dispersion. The slab is Rh100, with its lowest 50 atoms held, in a cell of 1.57 nm² by 25 Å, with a dipole correction. Its k-mesh is 2×2 shifted for structures and 3×3 for energies, which are extrapolated from a Gaussian smearing of 0.2 eV. Each energy had a search for lower electronic states. rev-vdW-DF2's also tested for a magnet, and the other methods have spin only where it found one. In a bond or a structure the slab's atoms are marked (s) and the layer's (l), and z is from the slab's highest atom under the layer alone. Atoms count as bonded within 1.22 times the sum of their covalent radii plus 0.1 Å, and hollows of different stacking aren't told apart. Wavenumbers are with the slab held still, so by the reduced mass the stretch of a bond to one of its atoms is too low, by up to about half where that atom is much the lighter. The layer is held still too, so the stretch of a heavy atom's bond to one of its light atoms can be several times too low. The layer's copies are spectators, and whatever the equation names is added to them. Every structure has that same count, which stay whole on the slab but are arranged anew, and its energy is taken against the layer alone, as its own search arranged it, which needn't be the lowest way. What is added can squeeze the spectators into the rest of a small cell, which can cost more than on a wide face at this coverage. Only a metal atom that is added, bare or in a complex, may bond to spectators, and not if one of its ligands is their like. Any other bond to one counts as another species, and so as another step. Whether such a layer would form, or last at a process's temperature, isn't tested here.", "the_layer_alone_in_rev-vdW-DF2": {"copies_by_their_bonds": {"C to 1 Rh (×5)": 3}}, "known_errors": ["Against 9 binding energies of H, O and small molecules on Ru, Rh and Ir, derived from measurements, the mean absolute error was 0.33 eV (29% of the mean size) in rev-vdW-DF2, 0.49 (43%) in r²SCAN+rVV10, 0.33 (29%) in optB88-vdW and 0.29 (25%) in RPBE. In rev-vdW-DF2, all of them were too strong. RPBE's error is mostly that of NH₃ and two alkanes, which it binds too weakly or not at all. In rev-vdW-DF2, 7 differences between them of over 0.2 eV (0.61 on average) were 25% off, and 100% had the right sign. So rev-vdW-DF2 missed our pass mark (0.2 eV and 25%, with differences under 50% off and 85% right in sign). Trends between faces are barely tested. No measured case had a halogen, a precursor or a large ligand, or was on Mo or a compound.", "That check is of clean faces. Among spectators only two values were checked, water's binding among O on Ru and CO's barrier to burning among O on Rh (with 0.44 of a layer, against the measured 0.5), and the mean absolute error was 0.18 eV (20% of the mean size) in rev-vdW-DF2, 0.33 (37%) in r²SCAN+rVV10, 0.18 (21%) in optB88-vdW and 0.27 (30%) in RPBE. These are too few for a pass.", "A lower arrangement may exist. A fragment that is no step's reactant has seldom had such a start.", "Of 161 random states and tops on covered faces, a search twice as long from another seed found one lower by over 0.1 eV for 29 (18%), by 1.12 eV at most, and only a higher one for 25. It found one for 1 of the 2 that had none.", "In 14 random cases with no spin in the narrower cells, VASP's r²SCAN+rVV10 gave the saddles' heights over their two ends within 0.008 eV of this program's on average (1.0% of their mean size), and 0.04 eV at worst."], "search": "The learned potential PET-MAD relaxed 73 starts, and then 32 changes to the lowest. Some were set aside, as it broke up (36 starts); it bonded to a spectator (4 starts); a spectator broke up (1 start). Another learned potential relaxed the lowest again. DFT relaxed 4 of the proposed structures.", "reaction": "2 H2O(g) → OOH* + 1.5 H2(g)", "its_energy_eV": {"covered": {"rev-vdW-DF2": 2.86, "r²SCAN+rVV10": 2.95, "optB88-vdW": 2.72, "RPBE": 3.63, "range": "0.91 eV, 30% of their mean size (0.23 eV without RPBE)", "signs": "agree"}}, "in_rev-vdW-DF2": {"bonded": "O to 2 Rh", "bonds_to_the_slab_Å": {"O1–Rh(s)": [2.09, 2.1]}, "own_bonds_Å": {"O1–O2": 1.55, "O2–H3": 0.99}, "bader_charge_e": -0.6, "bader_charges_e": {"O1": -0.5, "O2": -0.6, "H3": 0.5}, "work_function_eV": {"the_layer_alone": 3.85, "with_it": 4.08}, "wavenumbers_cm-1": "78 110 220 280 297 343 411 1188 3292", "to_the_nearest_spectators_Å": ["O1–H(l) 2.42", "O2–H(l) 2.61", "O2–H(l) 2.67"], "structure_Å": "O1 0.00 0.00 1.43; O2 -0.05 1.03 2.59; H3 -0.25 1.85 2.06; Rh(s) 1.32 0.32 -0.16; Rh(s) -1.31 0.33 -0.18; H(l) 1.21 -1.92 2.28; H(l) -2.57 0.39 2.34; H(l) 2.58 1.37 2.38"}, "notes": ["So that value says nothing of the layer's effect, and isn't given."], "doubts": ["Some of these results are doubtful; see the notes after them."], "notes_on_the_results": {"doubts": ["In rev-vdW-DF2 3 of 4 starts of OOH* didn't stay as they were. The lowest of those became OH* + O*, 2.53 eV below the given state, which may be short-lived."]}, "run_times": ["a search for a fragment's layers with the learned potential PET-MAD (191 atoms): 3,828 s on 16 vCPUs (AMD EPYC).", "anneals by molecular dynamics, and relaxations with a learned potential, and not DFT (139 atoms): 109 s on one shared H100.", "relaxations with a learned potential, and not DFT, 2 runs (139 to 142 atoms): 2 s each on one shared H100.", "rev-vdW-DF2 relaxation of a slab in our DFT code, 8 runs (139 to 142 atoms): 261 to 867 s each on 16 vCPUs (AMD EPYC, Intel Xeon).", "a run of our DFT code that needed more memory (139 atoms): 1,418 s on 16 vCPUs (AMD EPYC).", "rev-vdW-DF2 single point on a slab in our DFT code, with a search for lower electronic states (139 atoms): 635 s on 32 vCPUs (AMD EPYC).", "a search for a fragment's poses with the learned potential PET-MAD (103 atoms): 483 s on 16 vCPUs (Intel Xeon).", "a search for a fragment's poses among spectators with the learned potential PET-MAD (142 atoms): 832 s on 16 vCPUs (AMD EPYC).", "rev-vdW-DF2 single point on a slab in our DFT code, with a search for lower electronic states, 3 runs (139 to 142 atoms): 92 to 1,922 s each on 16 vCPUs (AMD EPYC, Intel Xeon).", "r²SCAN+rVV10 single point on a slab in our DFT code, with a search for lower electronic states, 2 runs (139 to 142 atoms): 356 to 1,041 s each on 16 vCPUs (AMD EPYC, Intel Xeon).", "optB88-vdW single point on a slab in our DFT code, with a search for lower electronic states, 2 runs (139 to 142 atoms): 186 to 456 s each on 16 vCPUs (Intel Xeon).", "RPBE single point on a slab in our DFT code, with a search for lower electronic states, 2 runs (139 to 142 atoms): 117 to 214 s each on 16 vCPUs (AMD EPYC, Intel Xeon).", "rev-vdW-DF2 force constants of an adsorbate by finite differences in our DFT code (142 atoms): 1,751 s on 16 vCPUs (Intel Xeon)."]}